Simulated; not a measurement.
{"formula": "PdZn2Al", "space_group": "P6_3/mmc", "property": "Bader charges", "method": {"name": "r²SCAN, with Bader's analysis of the density", "program": "our DFT code", "known_error": "In our tests on over 100 crystals, our DFT code's and VASP's mean charges of an element differed by 0.01 e in the median, and by about 0.3 e at most, in perchlorates, where our DFT code's match a calculation with all the electrons."}, "notes": ["A Bader charge is not an oxidation state: in a salt it's usually smaller, and in an alloy it also counts how the atoms share the space.", "Our own script averages the atoms' charges, and gives any maximum of the density on a bond between two like atoms of a non-metal or metalloid to those atoms.", "Electrons between the atoms, as in an electride, count as an atom's unless the density has a maximum there."], "values": {"mean_charges_e": {"Pd": -1.99, "Zn": 0.17, "Al": 1.64}, "mean_basin_volumes_Å3": {"Pd": 23.6, "Zn": 14.3, "Al": 8.9}}, "structure": {"cell": {"a": 4.233, "c": 7.873}, "sites": [["Pd", "2c", "1/3", "2/3", 0.25], ["Zn", "4f", "1/3", "2/3", 0.5789], ["Al", "2b", 0, 0, 0.25]], "relaxed_in": "r²SCAN", "starting_structure": "a calculated one from the Alexandria database"}, "ground_state": {"method": "r²SCAN", "program": "our DFT code", "energy_above_hull_meV_per_atom": 67, "magnetic_order": "none"}, "run_times": {"this_property": ["Our DFT code, r²SCAN single point with Bader charges (8 atoms, 1,008 k-points): 16 s on 4 vCPUs (AMD EPYC)."]}}